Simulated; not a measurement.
{"formula": "Cd2OS", "space_group": "Cm", "property": "piezoelectric response", "method": {"name": "r²SCAN, from the Berry phases and stresses of strained cells, the Born charges and the vibrations at Γ, at 0 K", "program": "dft", "known_error": "In our tests of r²SCAN on three crystals like wurtzite, d₃₃ was 2 to 20% from the measured one, and a soft crystal's coefficients, or those whose electrons' and atoms' parts largely cancel, can be much further off."}, "notes": ["The coefficients are the independent ones of one domain, in Voigt's notation, with x along a and y in the plane of a and b. e is for a held strain, and d for a free crystal. Both change sign in the inverted crystal.", "The remaining notes are on the crystal's structure and ground state.", "The gap of an oxide of Zn, Cd, In or tetravalent Sn in r²SCAN is often half the real one."], "caution": "The crystal's structure or ground state is in some doubt; see the notes after the results.", "values": {"largest_longitudinal_e_C_per_m2": 0.81, "largest_longitudinal_d_pC_per_N": 17.3, "largest_shear_d_pC_per_N": 29.6, "size_of_hydrostatic_d_pC_per_N": 4.0, "largest_longitudinal_g_mV_m_per_N": 144, "largest_thickness_coupling_k2_percent": 6.2, "largest_shear_thickness_coupling_k2_percent": 15.2, "largest_clamped_film_e31f_C_per_m2": 0.84, "largest_harvesting_figure_GPa": 6.6, "e_C_per_m2": {"e11": 0.51, "e12": -0.36, "e13": -0.44, "e15": 0.23, "e24": -0.57, "e26": -0.26, "e31": 0.29, "e32": -0.67, "e33": 0.08, "e35": -0.39}, "d_pC_per_N": {"d11": 11.8, "d12": -4.3, "d13": -10.2, "d15": 6.3, "d24": -28.4, "d26": -8.4, "d31": 8.0, "d32": -7.1, "d33": -3.9, "d35": -23.0}, "elastic_constants_GPa": {"C11": 113, "C12": 54.5, "C13": 58.5, "C22": 107, "C23": 57.5, "C33": 78.4, "C44": 18.5, "C55": 17.8, "C66": 13.4, "C15": 0.0, "C25": 5.3, "C35": -14.3, "C46": 5.1}}, "structure": {"cell": {"a": 12.881, "b": 3.899, "c": 6.564, "beta": 102.65}, "sites": [["Cd", "2a", 0, 0, 0], ["Cd", "2a", 0.2127, 0, 0.697], ["Cd", "2a", 0.4479, 0, 0.4121], ["Cd", "2a", 0.7349, 0, 0.1439], ["O", "2a", 0.1714, 0, 0.003], ["O", "2a", 0.9079, 0, 0.2484], ["S", "2a", 0.4148, 0, 0.7768], ["S", "2a", 0.6493, 0, 0.4601]], "relaxed_in": "r²SCAN", "starting_structure": "a calculated one from the Alexandria database"}, "ground_state": {"method": "r²SCAN", "program": "dft", "energy_above_hull_meV_per_atom": 82, "magnetic_order": "none"}, "notes_on_the_results": {"notes": ["The longitudinal e is largest in size along (x, y, z) = (0.25, 0.79, 0.55), at −0.81 C/m². Of that, +0.70 comes from the electrons with the atoms held, and −1.51 from the atoms' shifts.", "A plate's most nearly longitudinal thickness vibration has a coupling k² of up to 6.2%, with the plate's normal along (x, y, z) = (0.25, 0.75, 0.61). Along it, the static permittivity with the cell held is 11.5, and the stiffness against stretching is 98 GPa. A shear thickness vibration's k² is up to 15.2%, with the normal along b. Its motion is along (x, y, z) = (0.50, 0.00, 0.87), with an e of 0.62 C/m² in size and a stiffness at zero field of 21.7 GPa. The static permittivity along that normal is 11.2.", "In a film that its substrate holds in the plane, the transverse coefficient e₃₁,f, which is the charge on its faces for a stretch in the plane, is up to 0.84 C/m² in size, with the film's normal along (x, y, z) = (0.22, 0.82, 0.53). With that normal, e₃₁,f is +0.84 C/m² for a stretch along (x, y, z) = (0.93, −0.02, −0.36), against +0.63 for one across that. Of the +0.84, −0.77 comes from the electrons with the atoms held, and +1.61 from the atoms' shifts. The harvesting figure e₃₁,f²/ε is up to 6.6 GPa, with the normal along (x, y, z) = (0.22, 0.82, 0.53), where the film's relative permittivity is 12.2.", "In size, the largest longitudinal d is 17.3 pC/N, along (x, y, z) = (0.26, 0.72, 0.64). The largest voltage coefficient g of a plate with electrodes on its faces, which is d over the free crystal's permittivity, both along its normal, is 144 mV m/N, along (x, y, z) = (0.25, 0.73, 0.63). The largest shear coefficient of any cut is 29.6 pC/N in size, with the field along b, and the shear in a plane that contains the field. The hydrostatic coefficient, which is the polarisation that an equal pressure on all sides gives, is 4.0 pC/N in size.", "The remaining notes are on the crystal's structure and ground state.", "Another structure of this formula, one from Alexandria in space group I-42d, lies 10 meV per atom below the crystal."]}, "run_times": {"this_property": ["r²SCAN DFPT Γ-point phonons, permittivity and Born charges with their ground state (8 atoms, 240 k-points, further k-points of its own for the field's response): 2.5 min on 16 vCPUs (AMD EPYC).", "r²SCAN single point with Berry-phase polarisation, 9 runs (8 atoms, 1,008 k-points): 23 to 50 s each on 16 vCPUs (AMD EPYC), summing to 5.0 min.", "Together these used 2.0 vCPU-hours."]}}